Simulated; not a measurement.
{"formula": "Ca2AlTiO6", "space_group": "P2_1/c", "property": "magnetic ground state among collinear orders", "method": {"name": "r²SCAN", "program": "dft", "known_error": "On oxides and halides that come out as metals without a U in our tests, it told rightly whether a magnet has a net moment or is an antiferromagnet in 25 of 44, and gave moments to 32 of 38 that have no magnetic order. Its competing phases and elements may have used any of our builds. Put on one zero, their energies agreed within 0.13 meV per atom in nine of ten, but about one magnetic run in fifty ended in another state."}, "notes": ["The moments are spins alone, and a site's is that within a sphere whose radius is about 0.4 of its atom's shortest bond.", "A label such as O1 counts that element's sites, in the structure's order.", "r²SCAN can give a metal moments that are too large, or that the real one lacks, and can choose the wrong order."], "caution": "Some of these results are doubtful; see the notes after them.", "values": {"magnetic_order": "ferromagnetic", "kind_of_order_is_decided_in_this_method": true, "net_moment_μB_per_formula_unit": 1.0, "magnetisation_T": 0.11, "site_moments_μB": {"Ti": -0.04, "O1": 0.16, "O2": 0.16, "O3": 0.17}, "spin_polarisation_at_fermi_level_percent": -99, "whole_band_gap_of_the_insulating_spin_eV": 4.01, "list_of_orders": [{"order": "parallel spins", "energy_meV_per_magnetic_atom": 0}, {"order": "parallel spins on O2 with the smaller O2 opposed (0.2 μB on only 1/6 of the O)", "energy_meV_per_magnetic_atom": 6.1}, {"order": "no moments", "energy_meV_per_magnetic_atom": 7.6}]}, "structure": {"cell": {"a": 5.326, "b": 5.352, "c": 9.234, "beta": 125.18}, "sites": [["Ca", "4e", 0.2453, 0.0243, 0.7496], ["Al", "2a", 0, 0, 0], ["Ti", "2d", 0.5, 0, 0.5], ["O", "4e", 0.1888, 0.225, 0.4723], ["O", "4e", 0.2481, 0.7176, 0.4725], ["O", "4e", 0.2996, 0.0092, 0.246]], "relaxed_in": "r²SCAN", "starting_structure": "a calculated one from the Alexandria database"}, "ground_state": {"method": "r²SCAN", "program": "dft", "energy_above_hull_meV_per_atom": 78}, "notes_on_the_results": {"notes": ["By their coarse meshes of k-points, the list's energies can be several meV off.", "The polarisation is averaged over about 0.1 eV, and is negative since it favours the minority spin.", "This is the lowest state found from 33 collinear starts. The list's distances and energies, per O, are from rougher runs with fewer k-points, on the structure relaxed from parallel spins. With the full k-points, and relaxed only where that promised a gain, the best other state lies 7.6 meV per O higher.", "It is a half-metal, with its gap in the majority spin. The crystal's carriers and moments are those of holes in its anions' p bands. A functional without exact exchange spreads such holes too far, and so can a hybrid on the same symmetric structure. A real crystal would probably trap them, on single anions or in bonds between two, and not be a magnetic metal."]}}